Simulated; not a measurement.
{"formula": "CsSrTaO4", "space_group": "P2_1/m", "property": "effective masses", "method": {"name": "r²SCAN without spin–orbit coupling or phonons, as the bare bands' conductivity masses, averaged over each edge's carriers at 300 K", "program": "The DFT code and BoltzTraP2 26.3.1", "known_error": "We have no test on bands as narrow as its holes', whose masses depend strongly on the functional, and whose real carriers often hop as small polarons, while in our tests the electrons' masses of 12 semiconductors were 8% off HSE06's."}, "notes": ["A carrier's mass is the harmonic mean over directions.", "The distance to the next band is the least at one k-point, among the states within 0.1 eV of the edge.", "Values are capped at 50 mₑ. A heavier mass is only rough, and the interpolation's noise can make it far too light.", "Coordinates of k are in the reciprocal axes of the conventional cell.", "The remaining notes are on the crystal's structure and ground state.", "In a wide-gap oxide of Ti, V, Nb, Ta, Mo or W, the gap in r²SCAN is typically 0 to 15% below the measured edge of absorption, by our tests."], "values": {"electron_mass_mₑ": 0.54, "electron_masses_by_direction_mₑ": {"along b": 0.49, "at 11° from the normal to the bc plane": 0.5, "at 11° from c": 0.67}, "electron_density_of_states_mass_mₑ": 0.54, "effective_density_of_conduction_states_at_300_K_per_cm3": 1e+19, "conduction_bottom_at": "Γ", "distance_to_the_next_conduction_band_eV": 1.11, "hole_mass_mₑ": 5.9, "hole_masses_by_direction_mₑ": {"along b": 2.0, "at 5° from the normal to the bc plane": "over 50", "at 5° from c": "over 50"}, "hole_density_of_states_mass_mₑ": 11, "effective_density_of_valence_states_at_300_K_per_cm3": 9.1e+20, "valence_top_at": "near k = (0.27, 0, 0.4)", "distance_to_the_next_valence_band_eV": 0.04}, "structure": {"cell": {"a": 6.432, "b": 6.381, "c": 7.99, "beta": 106.35}, "sites": [["Cs", "2e", 0.2074, 0.25, 0.4324], ["Sr", "2e", 0.3017, 0.25, 0.9497], ["Ta", "2e", 0.7685, 0.25, 0.847], ["O", "2e", 0.9409, 0.25, 0.696], ["O", "2e", 0.9652, 0.25, 0.0633], ["O", "4f", 0.4213, 0.5247, 0.1719]], "relaxed_in": "r²SCAN", "starting_structure": "a calculated one from the Alexandria database"}, "ground_state": {"method": "r²SCAN", "program": "dft", "energy_above_hull_meV_per_atom": 101, "magnetic_order": "none"}, "notes_on_the_results": {"notes": ["Holes, whose edge lies at a point near k = (0.27, 0, 0.4): 2.04 mₑ along b, 120 at 5° from the normal to the bc plane and 210 at 5° from c, with a harmonic mean of 5.95. Their density-of-states mass, with all bands and valleys, is 11.0 mₑ. At the edge's own wavevector, the next band lies 0.16 eV lower. Among the states within 0.1 eV of the edge, that vertical distance falls to about 0.04 eV."]}, "run_times": {"this_property": ["r²SCAN single point with band energies, 5 runs (14 atoms, 30 k-points): from 12 s (bands at 53 k-points) to 32 s (bands at 258 k-points) on 16 vCPUs, summing to 1.7 min.", "r²SCAN single point with band energies, 2 runs (14 atoms, 30 k-points): 12 s (bands at 1 k-point) and 30 s (bands at 5 k-points) on 4 vCPUs (Intel Xeon).", "BoltzTraP2, band interpolation and Boltzmann transport (14 atoms, 9 bands, 522 irreducible k-points): 17 s on 4 vCPUs (Intel Xeon).", "Together these used 31 vCPU-minutes."]}}